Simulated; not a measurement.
{"formula": "AgCuInGaTe4", "space_group": "I-4", "property": "point defect", "of": {"defect": "V on Cu's site"}, "method": {"name": "r²SCAN+rVV10 supercell at one k-point, searched from several starting structures in PBEsol, corrected for its size, and set against HSE06's band edges", "program": "VASP 6.6.1, with our DFT code for the band edges and the permittivity, and pydefect 0.10.1 for the correction", "known_error": "Twenty-nine levels of Ti to Cu, nearly all in tetrahedral semiconductors, were 0.2 eV from measured ones on average, but both in gaps of over 3.5 eV were 0.8 too high; formation energies were 0.5 eV off for Schottky and Frenkel pairs, nearly all in halides, and a like calculation of neutral oxygen vacancies was 0.8 eV off."}, "notes": ["Charges from +4 to −2 were calculated, in a supercell of 48 atoms whose images lie 11.6 Å apart. There, at one mean-value k-point, away from Γ, VASP relaxed 36 defect structures with PBEsol, and then, with r²SCAN+rVV10, the best at each charge that the defect held. A relaxation stops, often at its first step in the second functional, once it is predicted to gain under 4 meV more in the first or 8 meV in the second, and that gain is counted. One that runs out of steps may have up to 50 meV left. The size correction (after Kumagai and Oba) uses a static permittivity of 12.8 to 13.4 by axis.", "The remaining notes are on the crystal's structure and ground state.", "r²SCAN+rVV10 puts Cu's and Ag's filled d levels too high, so such a compound's gap is typically 0.6 to 1.1 eV too narrow, and can close.", "With spin–orbit coupling a gap in r²SCAN+rVV10 is usually too narrow, so it needn't be nearer the real one than the gap without."], "caution": "Some of these results are doubtful; see the notes after them.", "values": {"host_band_gap_eV": 1.1, "stable_charges": [2, 1, 0], "transition_levels": [{"charges": "+2/+1", "above_valence_band_eV": 0.14, "below_conduction_band_eV": 0.96}, {"charges": "+1/0", "above_valence_band_eV": 1.04, "below_conduction_band_eV": 0.06}], "formation_energy_with_fermi_level_at_valence_band_top_eV": {"+2": 0.57, "+1": 0.71, "0": 1.76, "-1": 3.29}, "formation_energy_with_fermi_level_in_mid_gap_eV": 1.27, "growth_for_these_energies": {"favours_the_defect": "most", "chemical_potentials_from_elements_at_0_K_eV": {"V": -0.85, "Cu": -0.03}, "in_equilibrium_with": ["the phases into which the crystal would decompose, in its place", "solid CuGaTe₂ from the Materials Project", "solid GaTe from the Materials Project", "solid VTe from the Materials Project"]}, "unpaired_electrons": {"+2": 2, "+1": 3, "0": 4}}, "structure": {"cell": {"a": 6.256, "c": 12.25}, "sites": [["Ag", "2a", 0, 0, 0], ["Cu", "2c", 0, 0.5, 0.25], ["In", "2d", 0, 0.5, 0.75], ["Ga", "2b", 0, 0, 0.5], ["Te", "8g", 0.2241, 0.2581, 0.3744]], "relaxed_in": "r²SCAN+rVV10", "starting_structure": "a calculated one from the Materials Project"}, "ground_state": {"method": "r²SCAN+rVV10", "program": "our DFT code", "energy_above_hull_meV_per_atom": 5, "magnetic_order": "none"}, "notes_on_the_results": {"notes": ["Aligned by the mean electrostatic potential, HSE06's valence-band top lies 0.35 eV below r²SCAN+rVV10's, and its conduction-band bottom 0.18 eV above r²SCAN+rVV10's, whose gap is 0.57 eV with the supercell's settings. These values leave out spin–orbit coupling, which narrows the ground state's gap by 0.18 eV. Unless it is said below, a deep level stays put while those edges move, so its depth changes by that edge's shift.", "No negative state was found to be stable in the gap (though the crossing (0/−1) lies only 0.42 eV inside the conduction band).", "At a charge of +2, with two unpaired electrons and 82% of the atoms' spin on one V, it has 4 Te at 2.66 Å, where Cu had 4 Te at 2.57 Å. At a charge of +1, with three unpaired electrons and 90% of the atoms' spin on one V, it has 4 Te at 2.69 to 2.72 Å, where Cu had 4 Te at 2.57 Å. At a charge of 0, with four unpaired electrons and 83% of the atoms' spin on one V, it has 4 Te at 2.67 to 2.72 Å, where Cu had 4 Te at 2.57 Å.", "These energies put the crystal 5 meV per atom above its competing phases of other formulas, which is within the functional's error, so it is taken as level with them, which narrows the chemical potentials' range or fixes them.", "Where V has a partly filled d or f shell, its levels are less sure, since r²SCAN misplaces such a shell. That near the valence-band top, and at so high a charge, (+2/+1) may not lie in the gap at all, given the error of the correction for the cell's size.", "With the Fermi level at the valence-band top, the formation energy is 2.42 eV at a charge of +4 and 5.25 eV at −2. By these runs those charges are never stable, and in a larger cell the defect may not keep them.", "The level (+2/+1) lies inside r²SCAN's own valence band, and would leave the gap if it moved with that edge to HSE06's. Only the nearest neighbours are listed, so longer bonds may be left out."]}, "run_times": {"this_property": ["Our DFT code, r²SCAN single point, 2 runs (8 atoms): 13 s (36 k-points) and 27 s (144 k-points) on 4 vCPUs (Intel Xeon Platinum 8488C).", "Our DFT code, r²SCAN single point with band energies, 3 runs (8 atoms): from 14 s (5×5×5 k-mesh, bands at 3 k-points) to 46 s (75 k-points, bands at 4 k-points) on 4 vCPUs, summing to 1.7 min.", "Our DFT code, HSE06 single point with band energies (8 atoms, 75 k-points, bands at 1 k-point): 69 s on 16 vCPUs (Intel Xeon).", "Our DFT code, r²SCAN DFPT Γ-point phonons, permittivity and Born charges with their ground state (8 atoms, 144 k-points, further k-points of its own for the field's response): 2.8 min on 16 vCPUs (Intel Xeon).", "pydefect, finite-size charge corrections, 36 runs: 2 to 4 s each on 4 vCPUs (AMD EPYC), summing to 85 s.", "Its runs, timed or not, include those on the perfect crystal, and any on an element, but not those behind its hull of competing phases."]}}